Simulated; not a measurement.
{"formula": "ZnO", "space_group": "P6_3mc", "property": "a dopant's or impurity's charge states, levels and formation energy", "of": {"defect": "Cu on Zn's site"}, "series": ["Guests on Zn's site in ZnO (P6_3mc)", "Cu on Zn's site in different crystals"], "results": {"r²SCAN": {"method": {"name": "r²SCAN supercell at one k-point, searched from several starting structures in PBEsol, corrected for its size, and set against HSE06's band edges, with the energies of the states that are stable or nearly so from a larger supercell of 140 atoms", "program": "VASP 6.6.1 for the supercells and the alignment of the band edges, and our DFT code for the host's permittivities, gap in HSE06 and competing phases, with our own scripts for the search, the relaxations and the size correction", "known_error": "As it's run here, against 45 measured levels of 3d metals on a site (19 in Si or Ge), this method was 0.21 eV off on average, or 17% of the gap (101% at worst), and mostly too high, where guessing mid-gap is 24% off. Any that it didn't find in the gap (8) count as at its edge. That missed our pass mark, since it often mistook the change from one guest to another. As it's run here, 30 levels of 3d metals were 0.19 eV from measured ones on average, or 22% of their mean depth, and mostly too high. Any that it didn't find in the gap (1) count as at its edge. The tests of the method as it's run here weren't blind: the calculation, and our rules for which values count, were refined after results on those cases had been seen, though nothing was fitted to them. With earlier builds and no larger supercell, a blind test passed our mark on 28 levels of Ti to Cu, nearly all in tetrahedral semiconductors, whose depths were 0.18 eV from measured ones on average (21% of the mean depth), though both in gaps of over 3.5 eV were 0.8 eV too high. Formation energies were checked only for 8 interstitial 3d metals in Si, and were 0.43 eV (16%) from measured ones on average, and mostly too low.", "formation_energies": "They are VASP's, all lowered by 0.02 eV, which is our DFT code's difference from it on single points at a charge of 0, each with its own elements. That is because VASP's PAW files here are lighter."}, "values": {"host_band_gap_in_HSE06_eV": 2.54, "stable_charges": [1, 0, -1], "transition_levels": [{"charges": "+1/0", "above_valence_band_eV": 0.95, "below_conduction_band_eV": 1.59}, {"charges": "0/-1", "above_valence_band_eV": 2.53, "below_conduction_band_eV": 0.01}], "formation_energy_with_fermi_level_at_valence_band_top_eV": {"+1": -0.09, "0": 0.86, "-1": 3.39}, "formation_energy_with_fermi_level_in_mid_gap_eV": 0.86, "growth_for_these_energies": {"favours_the_defect": "most", "chemical_potentials_from_elements_at_0_K_eV": {"Cu": -0.47, "Zn": -2.18}, "in_equilibrium_with": ["solid CuO from the Materials Project"]}, "unpaired_electrons": {"+1": 2, "0": 1, "-1": 0}, "capture_of_a_carrier": {"charge_before": 1, "captures": "electron", "zero_phonon_line_eV": 1.59, "relaxation_energy_eV": 0.36, "mean_phonon_energy_meV": 62, "huang_rhys_factor": 5.9, "classical_barrier_to_nonradiative_capture_eV": 1.04, "emission_peak_if_radiative_eV": 1.23, "emission_width_at_300_K_eV": 0.39}}, "bader_charges": {"method": "Bader's partition of r²SCAN's density in our DFT code, on VASP's structures and spins, in units of e. They are usually much smaller than formal charges.", "by_the_cell's_charge": {"+1": {"guest": 1.27, "atom_that_it_replaces": 1.29, "nearest_neighbours": [{"element": "O", "count": 4, "mean_charge": -1.2, "in_the_perfect_crystal": -1.29}]}, "0": {"guest": 1.15, "atom_that_it_replaces": 1.29, "nearest_neighbours": [{"element": "O", "count": 4, "mean_charge": -1.26, "in_the_perfect_crystal": -1.29}]}, "−1": {"guest": 0.77, "atom_that_it_replaces": 1.29, "nearest_neighbours": [{"element": "O", "count": 4, "mean_charge": -1.28, "in_the_perfect_crystal": -1.29}]}}}, "second_code": {"method": "Our DFT code repeated the stable states in r²SCAN as single points on VASP's structures and spins, with its own PAW files and its own energies of the elements. It then searched each for a lower electronic state, with the spin free and the atoms held. The structures, the band edges, any change in a larger supercell and any hydrogen-like estimate are taken from the first calculation, so those aren't checked.", "levels_above_valence_band": {"(+1/0)": {"VASP_eV": 0.95, "dft_eV": 0.96, "difference_as_percent_of_the_gap": 0.5}, "(0/−1)": {"VASP_eV": 2.53, "dft_eV": 2.61, "difference_as_percent_of_the_gap": 3.1}}, "formation_energy_from_the_elements_in_mid_gap": {"VASP_eV": 2.6, "dft_eV": 2.58, "difference_as_percent": -0.7}, "search_by_charge": {"+1": "It found no state more than 0.05 eV lower.", "0": "It found no state more than 0.05 eV lower.", "−1": "It found no state more than 0.05 eV lower."}}, "g0w0": {"method": "Our DFT code ran G₀W₀ from r²SCAN, without spin–orbit coupling, on the host's own cell, with a k-mesh of 5×5×3, and on the defect's closed shells, with the supercell's 72 sites and one k-point. A closed shell's quasiparticle gives the level with the atoms held, and our own code corrects that for the cell's size, taking its charge as a point. VASP's energy of the relaxation that follows is added where an electron leaves, and subtracted where one arrives. A level that takes several electrons at once is the mean of its steps. These levels weren't converged in the cell's size or checked against measurements, and a d or f level can depend strongly on the functional from which G₀W₀ starts.", "host's_gap_eV": 3.06, "levels": {"(0/−1)": {"r²SCAN's_level_as_percent_of_HSE06's_gap": 99, "doubt": "Our DFT code warned of this quasiparticle, or it mixes several of r²SCAN's orbitals.", "G₀W₀'s_level_above_its_valence_band_eV": 4.07, "as_percent_of_its_gap": 133, "steps": [{"from_charge": -1, "to_charge": 0, "G₀W₀'s_level_with_the_atoms_held_eV": 3.58, "r²SCAN's_relaxation_energy_eV": 0.52, "change_in_a_larger_supercell_eV": -0.03}]}}}}, "HSE06": {"method": {"name": "HSE06 supercell at one k-point, with the atoms relaxed from where r²SCAN left them after a search in PBEsol, and corrected for its size, with r²SCAN's changes of energy in a larger supercell of 140 atoms", "program": "Our DFT code, after the semilocal runs in VASP 6.6.1, with our own scripts for the search, the relaxations and the size correction", "known_error": "As it's run here, against 45 measured levels of 3d metals on a site (19 in Si or Ge), this method was 0.18 eV off on average, or 16% of the gap (101% at worst), where guessing mid-gap is 24% off. Any that it didn't find in the gap (7) count as at its edge. That missed our pass mark, since it often mistook the change from one guest to another. As it's run here, 30 levels of 3d metals were 0.18 eV from measured ones on average, or 21% of their mean depth. Any that it didn't find in the gap (5) count as at its edge. The tests of the method as it's run here weren't blind: the calculation, and our rules for which values count, were refined after results on those cases had been seen, though nothing was fitted to them."}, "values": {"host_band_gap_eV": 2.54, "stable_charges": [1, 0], "transition_levels": [{"charges": "+1/0", "above_valence_band_eV": 0.2, "below_conduction_band_eV": 2.34}], "capture_of_a_carrier": {"charge_before": 1, "captures": "electron", "zero_phonon_line_eV": 2.34, "relaxation_energy_eV": 0.72, "mean_phonon_energy_meV": 68, "huang_rhys_factor": 10.7, "classical_barrier_to_nonradiative_capture_eV": 0.91, "emission_peak_if_radiative_eV": 1.62, "emission_width_at_300_K_eV": 0.56}}}, "DD-RSH-CAM": {"method": {"name": "DD-RSH-CAM supercell at one k-point, with the atoms relaxed from where r²SCAN left them after a search in PBEsol, and corrected for its size, with r²SCAN's changes of energy in a larger supercell of 140 atoms", "program": "Our DFT code, after the semilocal runs in VASP 6.6.1, with our own scripts for the search, the relaxations and the size correction", "known_error": "As it's run here, against 42 measured levels of 3d metals on a site (19 in Si or Ge), this method was 0.23 eV off on average, or 19% of the gap (89% at worst), where guessing mid-gap is 24% off. Any that it didn't find in the gap (7) count as at its edge. That missed our pass mark, since it often mistook the change from one guest to another. It gave no value for 3 more. As it's run here, 27 levels of 3d metals were 0.44 eV from measured ones on average, or 51% of their mean depth. We count that as a miss. Any that it didn't find in the gap (7) count as at its edge. It gave no value for 3 more, which may be the harder ones. The tests of the method as it's run here weren't blind: the calculation, and our rules for which values count, were refined after results on those cases had been seen, though nothing was fitted to them."}, "values": {"host_band_gap_eV": 3.94, "stable_charges": [1, 0], "transition_levels": [{"charges": "+1/0", "above_valence_band_eV": 0.58, "below_conduction_band_eV": 3.36}], "capture_of_a_carrier": {"charge_before": 1, "captures": "electron", "zero_phonon_line_eV": 3.36, "relaxation_energy_eV": 0.85, "mean_phonon_energy_meV": 66, "huang_rhys_factor": 13.0, "classical_barrier_to_nonradiative_capture_eV": 1.85, "emission_peak_if_radiative_eV": 2.51, "emission_width_at_300_K_eV": 0.6}}}}, "agreement": "The functionals r²SCAN, HSE06 and DD-RSH-CAM agree that this defect can turn positive (a donor level), but not on whether it can also turn negative (an acceptor level): in r²SCAN it is stable at a charge of +1, 0 and −1; in HSE06 and DD-RSH-CAM at +1 and 0. A level counts here however deep it is, and needn't dope the crystal. The one level that can be compared is (+1/0): r²SCAN, HSE06 and DD-RSH-CAM put it 37%, 8% and 15% of the way up their gaps, and differ by 29% of the gap. These results aren't independent: the hybrids start from r²SCAN's structures and spins, or from each other's, and try no other charge, and r²SCAN takes HSE06's band edges.", "formation_energy_from_the_elements_in_mid_gap": {"about": "The guest comes from its element at 0 K, and any atom that it replaces returns to its own, so no compound limits their chemical potentials. The Fermi level is in the middle of HSE06's gap, and each method has its own lowest charge there. The elements have r²SCAN's structures and magnetic orders in each method, but for weak moments and moves worth under 0.05 eV, and any change that r²SCAN found in a larger supercell is added in each. Unless it's noted otherwise, the r²SCAN and rev-vdW-DF2 values are VASP's, shifted by our DFT code's difference from it on single points in r²SCAN. The HSE06 value comes from the same code and supercells as its levels, with no dispersion forces. The rev-vdW-DF2 value comes from single points in VASP on r²SCAN's structures and spins, at each charge within 0.5 eV of the lowest in r²SCAN. HSE06's and rev-vdW-DF2's formation energies haven't been checked against measurements.", "r²SCAN": {"program": "VASP, shifted towards our DFT code", "charge": 0, "energy_eV": 2.58}, "HSE06": {"program": "our DFT code", "charge": 0, "energy_eV": 2.31, "by_charge_with_fermi_level_at_valence_band_top_eV": {"+1": 2.1, "0": 2.31}}, "rev-vdW-DF2": {"program": "VASP, shifted towards our DFT code", "charge": 0, "energy_eV": 2.62}, "agreement": {"on_the_sign": "they agree", "spread_eV": 0.31, "spread_as_percent_of_the_mean_size": 12}}, "explaining_quantities": {"about": "These are for the first supercell, and the charges that came out stable, except those whose energy is only an estimate. Each functional relaxes from the last one's structure, and stops once it's predicted to gain under 8 meV more (16 in r²SCAN, after its first step), so distances may be a few hundredths of an Å off its own minimum, or still the last one's. One k-point can split bonds that should be equal, by as much as 6% for a soft centre in a narrow gap, and so a splitting of that size doesn't show a real distortion. A guest's move off its site may be false too. Orbitals are Kohn–Sham ones at the supercell's one k-point, which misses the band edges, and count from that functional's own valence-band top with no correction for the cell's charge, so they aren't transition levels. The nearest atoms needn't all be bonded.", "host_band_edges_on_r²SCAN's_structure_with_the_mean_potentials_aligned": {"r²SCAN": {"valence_band_top_eV": 0.0, "conduction_band_bottom_eV": 1.23}, "HSE06": {"valence_band_top_eV": -0.91, "conduction_band_bottom_eV": 1.63}}, "host_static_permittivity_in_r²SCAN_principal_values": [8.8, 8.8, 9.7], "r²SCAN": {"moments_and_shares": "within VASP's atomic spheres", "nearest_atoms_of_the_replaced_atom_Å": {"O": [1.97, 1.97, 1.97, 1.98]}, "by_charge": {"+1": {"nearest_atoms_Å": {"O": [1.92, 1.93, 1.94, 1.95]}, "guest_off_its_site_Å": 0.04, "largest_move_of_a_host_atom_Å": 0.07, "the_cell's_moment_μB": 2, "moment_on_the_guest_μB": 0.82, "highest_filled_orbital": {"eV": -0.16, "percent_on_the_guest": 1}, "lowest_empty_orbital": {"eV": 0.14, "percent_on_the_guest": 48}}, "0": {"nearest_atoms_Å": {"O": [1.93, 1.95, 2.01, 2.01]}, "guest_off_its_site_Å": 0.03, "largest_move_of_a_host_atom_Å": 0.05, "the_cell's_moment_μB": 1, "moment_on_the_guest_μB": 0.67, "highest_filled_orbital": {"eV": 0.36, "percent_on_the_guest": 53}, "lowest_empty_orbital": {"eV": 0.89, "percent_on_the_guest": 72}}, "-1": {"nearest_atoms_Å": {"O": [1.99, 2.03, 2.05, 2.14]}, "guest_off_its_site_Å": 0.18, "largest_move_of_a_host_atom_Å": 0.12, "the_cell's_moment_μB": 0, "highest_filled_orbital": {"eV": 1.83, "percent_on_the_guest": 85}, "lowest_empty_orbital": {"eV": 2.24, "percent_on_the_guest": 13}}}}, "HSE06": {"moments_and_shares": "Hirshfeld's and Voronoi's, in our DFT code", "nearest_atoms_of_the_replaced_atom_Å": {"O": [1.97, 1.97, 1.97, 1.98]}, "by_charge": {"+1": {"nearest_atoms_Å": {"O": [1.88, 1.88, 1.9, 1.9]}, "guest_off_its_site_Å": 0.07, "largest_move_of_a_host_atom_Å": 0.14, "the_cell's_moment_μB": 2, "moment_on_the_guest_μB": 1.02, "highest_filled_orbital": {"eV": -0.19, "percent_on_the_guest": 0}, "lowest_empty_orbital": {"eV": 1.22, "percent_on_the_guest": 47}}, "0": {"nearest_atoms_Å": {"O": [1.9, 1.95, 2.01, 2.02]}, "guest_off_its_site_Å": 0.04, "largest_move_of_a_host_atom_Å": 0.06, "the_cell's_moment_μB": 1, "moment_on_the_guest_μB": 0.81, "highest_filled_orbital": {"eV": 0.01, "percent_on_the_guest": 14}, "lowest_empty_orbital": {"eV": 3.1, "percent_on_the_guest": 75}}}}, "DD-RSH-CAM": {"moments_and_shares": "Hirshfeld's and Voronoi's, in our DFT code", "nearest_atoms_of_the_replaced_atom_Å": {"O": [1.97, 1.97, 1.97, 1.98]}, "by_charge": {"+1": {"nearest_atoms_Å": {"O": [1.87, 1.87, 1.88, 1.94]}, "guest_off_its_site_Å": 0.11, "largest_move_of_a_host_atom_Å": 0.14, "the_cell's_moment_μB": 2, "moment_on_the_guest_μB": 1.2, "highest_filled_orbital": {"eV": -0.21, "percent_on_the_guest": 0}, "lowest_empty_orbital": {"eV": 2.42, "percent_on_the_guest": 38}}, "0": {"nearest_atoms_Å": {"O": [1.91, 1.94, 2.01, 2.01]}, "guest_off_its_site_Å": 0.05, "largest_move_of_a_host_atom_Å": 0.03, "the_cell's_moment_μB": 1, "moment_on_the_guest_μB": 0.92, "highest_filled_orbital": {"eV": -0.08, "percent_on_the_guest": 4}, "lowest_empty_orbital": {"eV": 4.84, "percent_on_the_guest": 1}}}}}, "structure": {"host": {"relaxed_in": "r²SCAN", "relaxed_by": "our DFT code", "cell": {"a": 3.235, "c": 5.212}, "sites": [["Zn", "2b", "1/3", "2/3", 0], ["O", "2b", "1/3", "2/3", 0.3796]], "starting_structure": "a measured one from the Crystallography Open Database"}, "defect_in_r²SCAN": {"supercell_vectors_Å": [[9.706, 0.0, 0.0], [4.853, 8.406, 0.0], [0.0, 0.0, 10.423]], "the_16_nearest_atoms_from_the_guest_by_charge_Å": {"+1": [["O", -0.06, 0.02, 1.92], ["O", -0.06, 1.83, -0.58], ["O", -1.6, -0.91, -0.59], ["O", 1.56, -0.97, -0.62], ["Zn", 1.56, -0.95, 2.6], ["Zn", -0.05, 1.85, -2.59], ["Zn", 3.19, -0.02, 0.01], ["Zn", 1.58, -0.96, -2.61], ["O", -0.04, -0.01, -3.22], ["Zn", 1.58, 2.8, 0.02], ["Zn", -1.65, -0.95, -2.6], ["Zn", -0.05, 1.89, 2.62], ["Zn", -1.68, -0.94, 2.62], ["Zn", 1.57, -2.85, 0.01], ["Zn", -1.65, -2.82, 0.01], ["Zn", -1.69, 2.8, 0.03]], "0": [["O", 0.0, 0.02, 1.93], ["O", 0.0, 1.86, -0.61], ["O", -1.63, -0.97, -0.67], ["O", 1.63, -0.98, -0.66], ["Zn", -1.62, -0.94, 2.56], ["Zn", 1.61, -0.95, 2.57], ["Zn", -0.01, 1.83, -2.6], ["Zn", -0.01, 1.88, 2.59], ["Zn", -1.63, 2.78, -0.01], ["Zn", -3.23, -0.02, -0.04], ["Zn", 1.63, 2.79, -0.01], ["Zn", 1.61, -0.97, -2.63], ["Zn", 3.23, -0.03, -0.02], ["Zn", -1.62, -0.97, -2.63], ["Zn", -1.61, -2.83, -0.03], ["O", 0.0, -0.02, -3.25]], "-1": [["O", 1.54, -1.01, -0.75], ["O", -0.19, -0.04, 2.02], ["O", -0.17, 1.91, -0.73], ["O", -1.79, -0.95, -0.7], ["Zn", 1.44, -0.96, 2.53], ["Zn", 3.07, -0.02, -0.07], ["Zn", 1.44, 2.77, -0.07], ["Zn", -0.18, 1.83, 2.52], ["Zn", 1.45, -2.82, -0.07], ["Zn", 1.44, -0.96, -2.69], ["Zn", -0.18, 1.83, -2.66], ["Zn", -1.81, -0.97, 2.53], ["Zn", -1.77, 2.76, -0.07], ["Zn", -1.77, -2.78, -0.07], ["Zn", -1.77, -0.94, -2.64], ["O", -0.17, -0.02, -3.34]]}}}, "notes": {"on all the methods": ["Charges from +1 to −3 were calculated, in a supercell of 72 atoms whose images lie 9.7 Å apart. There, at one mean-value k-point, away from Γ, VASP relaxed 32 defect structures with PBEsol, and then, with r²SCAN, the best at each charge that the defect held. A relaxation stops, often at its first step in the second functional, once it is predicted to gain under 4 meV more in the first or 8 meV in the second (16 after its first step), and that gain is counted. One that runs out of steps may have up to 50 meV left. The size correction (after Kumagai and Oba) uses a static permittivity of 8.8 to 9.7 by axis. Of the structures in PBEsol, 12 began from random distortions, at charges of +1, 0 and −1. Where PBEsol left other forms near the best there, the lowest few were relaxed in r²SCAN too. That stage found no clearly lower state that is counted.", "Only the nearest neighbours are listed, so longer bonds may be left out.", "Every value leaves out spin–orbit coupling, which in r²SCAN narrows the host's gap by 0.02 eV (2%).", "The host was relaxed with its symmetry kept. On a coarser k-mesh that both codes took, VASP's gap with the supercell's PAW files differs from our DFT code's in HSE06 by −0.058 eV (−2.3%), and in DD-RSH-CAM by −0.083 eV (−2.1%). The conduction-band bottom is set by our DFT code's gap, so depths below it from VASP's cells would change by as much against VASP's own.", "DD-RSH-CAM's share of exact exchange comes from the electronic permittivity in r²SCAN, and wasn't made self-consistent. Fitted to the screening in the random-phase approximation on r²SCAN's bands, its inverse range is 1.40 Å⁻¹.", "The search can still miss a lower structure. In 91 settled defects of a random sample, twelve further random starting structures at each charge that they held lowered the least energy at some Fermi level by over 0.1 eV in 11, in r²SCAN's first supercell. The median of those falls was 0.4 eV (17% of the gap), and the largest 1.9 eV. Counting unstable charges too, 27 of 424 states fell by over 0.1 eV. This record's values include no such further random structures.", "To scale any error here, 0.1 eV is 3.9% of this crystal's gap in HSE06. The tests and other runs of ours that the methods' notes cite mostly used earlier builds of the programs."], "on r²SCAN": ["Aligned by the mean electrostatic potential, HSE06's valence-band top lies 0.92 eV below r²SCAN's, and its conduction-band bottom 0.40 eV above r²SCAN's, whose gap is 1.23 eV with the supercell's settings. Unless it is said below, a deep level stays put while those edges move, so its depth changes by that edge's shift.", "With r²SCAN, VASP also relaxed the states that are stable or nearly so in a larger supercell, of 140 atoms whose images lie 12.4 Å apart, and corrected them likewise. That changed their energies by +0.02 eV at +1, 0.00 eV at 0 and −0.03 eV at −1. The results include those changes, while the structures and the relaxation that follows a capture are the first cell's. Any other charge takes the change of the nearest one that was repeated. Counting from the valence-band top, the first cell alone gave (+1/0) at 0.97 eV.", "At a charge of −1, it has 4 O at 1.99 to 2.14 Å, where Zn had 4 O at 1.97 Å. At a charge of 0, with one unpaired electron and 70% of the atoms' spin on one Cu, it has 4 O at 1.93 to 2.01 Å, where Zn had 4 O at 1.97 Å. At a charge of +1, with two unpaired electrons and 43% of the atoms' spin on one Cu, it has 4 O at 1.93 Å, where Zn had 4 O at 1.97 Å.", "At a charge of +1 the defect can capture an electron from the conduction-band bottom, which frees 1.59 eV. The atoms then move, by 0.9 amu^½ Å in mass-weighted distance, and give 0.36 eV to phonons, so the emission peaks at 1.23 eV. Of that relaxation, 0.21 eV is the correction for the cell's size, mostly for the ions' polarisation beyond it. The motion and its forces are only those within the cell. By the forces that set off that motion, the phonons' mean energy is 62 meV, and so the Huang–Rhys factor is 5.9. That makes the band 0.35 eV wide at half its height in the cold, and 0.39 eV at 300 K. The two states' parabolas cross 1.0 eV up, which is the classical barrier to capture without light. Any error in HSE06's gap passes into these energies. Stiff modes rule the phonons' mean energy, so the Huang–Rhys factor is a lower bound. This isn't the light of a transition within Cu's own d or f shells, which wasn't calculated. In our tests of an earlier version of this method in GaN, emission peaks were 0.15 to 0.9 eV too low, or 4 to 26% of its gap.", "Where Cu has a partly filled d or f shell, its levels are less sure, since r²SCAN misplaces such a shell.", "With the Fermi level at the valence-band top, the formation energy is 10.94 eV at a charge of −3. By these runs that charge is never stable, and in a larger cell the defect may not keep it.", "O₂ is taken as no richer than at 1000 K and 1 bar, and all else is at 0 K. With the Fermi level less than 0.09 eV above the valence-band top its energy is below zero, so it would form until it had pushed the Fermi level back.", "The level (0/−1) lies inside r²SCAN's own conduction band, and would leave the gap if it moved with that edge to HSE06's. The level (0/−1) lies so near the conduction-band bottom that the charge −1 may not be stable. HSE06 often makes so wide a gap too narrow, by a few tenths of an eV or, in the widest, by over 2 eV, so levels may lie further from one edge or both than is given, and one just inside the true gap may be missed. The edges' error also passes into the formation energies of charged states, and of those with a shallow or localised carrier.", "The chemical potentials rest on energies at 0 K in r²SCAN, by our DFT code, of the elements, the host and any competing phases, each relaxed within its symmetry and searched for lower magnetic states in small cells. Those phases were picked from lists of known and predicted crystals by earlier calculations and learned potentials' estimates, so one may have been missed. Unmeasured cells that seem to be only the host with a little of the guest weren't counted.", "The formation energy depends only on the difference between the two chemical potentials, and other pairs may give the same."], "on HSE06": ["Our DFT code then relaxed the perfect cell and four of the defect's structures in HSE06, on the same lattice. The perfect cell's atoms moved by up to 0.01 Å, which gained 0.00 eV, and the defect's structures were given the same moves beforehand. The valence-band top and the gap of 2.54 eV are HSE06's by our DFT code for the crystal's own cell, whose atoms were relaxed likewise, but on a k-mesh and with its symmetry kept. That hardly changed the gap.", "At each structure's end our DFT code searched for a lower electronic state, with the net spin free. The atoms were held in that search, so it can miss a state that is lower only once they have moved. For the states that count it found none more than 0.03 eV lower.", "With r²SCAN, VASP also relaxed the states that are stable or nearly so in a larger supercell, of 140 atoms whose images lie 12.4 Å apart, and corrected them likewise. That changed their energies by +0.02 eV at +1, 0.00 eV at 0 and −0.03 eV at −1. HSE06 wasn't run in that cell, and its energies at those charges are given the same changes. Any other charge takes the change of the nearest one that was repeated.", "As the Fermi level rises through the gap, the defect's charge goes from +1 to 0. (+1/0) lies 0.20 eV above the valence-band top and 2.34 eV below the conduction-band bottom. No negative state was found to be stable in the gap (though the crossing (0/−1) lies only 0.27 eV inside the conduction band).", "Counting from the valence-band top, the study from r²SCAN's energies, in the same gap, has (+1/0) at 0.95 eV; (0/−1) at 2.53 eV.", "At a charge of 0, with one unpaired electron and 80% of the atoms' spin on one Cu, it has 4 O at 1.90 to 2.02 Å, where Zn had 4 O at 1.97 Å. At a charge of +1, with two unpaired electrons and 51% of the atoms' spin on one Cu, it has 4 O at 1.88 to 1.90 Å, where Zn had 4 O at 1.97 Å.", "In HSE06 some of the charge is in a band at a charge of −3, so that state is left out.", "The defect's own relaxation in HSE06 gained 0.09 eV at +1, 0.01 eV at 0 and 0.04 eV at −1.", "At a charge of +1 the defect can capture an electron from the conduction-band bottom, which frees 2.34 eV. The atoms then move, by 1.4 amu^½ Å in mass-weighted distance, and give 0.72 eV to phonons, so the emission peaks at 1.62 eV. Of that relaxation, 0.25 eV is the correction for the cell's size, mostly for the ions' polarisation beyond it. The motion and its forces are only those within the cell. By the forces that set off that motion, the phonons' mean energy is 68 meV, and so the Huang–Rhys factor is 11. That makes the band 0.52 eV wide at half its height in the cold, and 0.56 eV at 300 K. The two states' parabolas cross 0.91 eV up, which is the classical barrier to capture without light. Any error in HSE06's gap passes into these energies. Stiff modes rule the phonons' mean energy, so the Huang–Rhys factor is a lower bound. This isn't the light of a transition within Cu's own d or f shells, which wasn't calculated. This hybrid's light, as it's calculated here, wasn't checked against measurement.", "Where Cu has a partly filled d or f shell, its levels are less sure, since its starting structures and spins come from semilocal functionals, and a hybrid too can misplace such a shell.", "HSE06 often makes so wide a gap too narrow, by a few tenths of an eV or, in the widest, by over 2 eV, so levels may lie further from one edge or both than is given, and one just inside the true gap may be missed."], "on DD-RSH-CAM": ["Our DFT code then relaxed the perfect cell and four of the defect's structures in DD-RSH-CAM, on the same lattice. The perfect cell's atoms moved by up to 0.01 Å, which gained 0.01 eV, and the defect's structures were given the same moves beforehand. The valence-band top and the gap of 3.94 eV are DD-RSH-CAM's by our DFT code for the crystal's own cell, whose atoms were relaxed likewise, but on a k-mesh and with its symmetry kept. That hardly changed the gap. DD-RSH-CAM's share of exact exchange falls from 100% at short range to 23% at long range, which is the inverse of the crystal's electronic permittivity, and is half way between at 0.3 Å.", "At each structure's end our DFT code searched for a lower electronic state, with the net spin free. The atoms were held in that search, so it can miss a state that is lower only once they have moved. For the states that count it found none more than 0.03 eV lower.", "With r²SCAN, VASP also relaxed the states that are stable or nearly so in a larger supercell, of 140 atoms whose images lie 12.4 Å apart, and corrected them likewise. That changed their energies by +0.02 eV at +1, 0.00 eV at 0 and −0.03 eV at −1. DD-RSH-CAM wasn't run in that cell, and its energies at those charges are given the same changes. Any other charge takes the change of the nearest one that was repeated.", "As the Fermi level rises through the gap, the defect's charge goes from +1 to 0. (+1/0) lies 0.58 eV above the valence-band top and 3.36 eV below the conduction-band bottom. No negative state was found to be stable in the gap.", "Counting from the valence-band top, the study from r²SCAN's energies, in HSE06's gap of 2.5 eV, has (+1/0) at 0.95 eV; (0/−1) at 2.53 eV. That puts (+1/0) 1.59 eV and (0/−1) 0.01 eV below HSE06's conduction-band bottom.", "At a charge of 0, with one unpaired electron and 92% of the atoms' spin on one Cu, it has 4 O at 1.91 to 2.01 Å, where Zn had 4 O at 1.97 Å. At a charge of +1, with two unpaired electrons and 59% of the atoms' spin on one Cu, it has 4 O at 1.87 to 1.94 Å, where Zn had 4 O at 1.97 Å.", "In DD-RSH-CAM some of the charge is in a band at a charge of −3, so that state is left out.", "The defect's own relaxation in DD-RSH-CAM gained 0.19 eV at +1, 0.01 eV at 0 and 0.10 eV at −1.", "At a charge of +1 the defect can capture an electron from the conduction-band bottom, which frees 3.36 eV. The atoms then move, by 1.8 amu^½ Å in mass-weighted distance, and give 0.85 eV to phonons, so the emission peaks at 2.51 eV. Of that relaxation, 0.26 eV is the correction for the cell's size, mostly for the ions' polarisation beyond it. The motion and its forces are only those within the cell. By the forces that set off that motion, the phonons' mean energy is 66 meV, and so the Huang–Rhys factor is 13. That makes the band 0.56 eV wide at half its height in the cold, and 0.60 eV at 300 K. The two states' parabolas cross 1.8 eV up, which is the classical barrier to capture without light. Any error in DD-RSH-CAM's gap passes into these energies. Stiff modes rule the phonons' mean energy, so the Huang–Rhys factor is a lower bound. This isn't the light of a transition within Cu's own d or f shells, which wasn't calculated. This hybrid's light, as it's calculated here, wasn't checked against measurement.", "Where Cu has a partly filled d or f shell, its levels are less sure, since its starting structures and spins come from semilocal functionals, and a hybrid too can misplace such a shell.", "In our tests on oxides of Zn, Cd or main-group metals, DD-RSH-CAM's gap was usually wider than the measured one, in nine of them by 0.7 eV on average. So this gap may be too wide, and levels may lie nearer one edge or both than is given.", "The search can miss holes that are trapped on separate anions, and the hybrid was given a further start for them only where its notes say so, on one choice of atoms. So a state with several holes may lie lower than any here, by some tenths of an eV or more, which would move or add levels on the valence band's side."]}, "run_times": ["HSE06 single point, with a search for lower states, in our DFT code (72 atoms): 217 s on 8 vCPUs (AMD EPYC).", "HSE06 relaxation, with a search for lower states, in our DFT code (72 atoms): 137 s on 8 vCPUs (AMD EPYC).", "HSE06 band edges of the host in our DFT code (4 atoms): 7 s on 16 vCPUs (AMD EPYC).", "HSE06 relaxation of the host's own cell in our DFT code (4 atoms): 24 s on 8 vCPUs (Intel Xeon).", "HSE06 band edges of the host in our DFT code (4 atoms): 31 s on 8 vCPUs (Intel Xeon).", "HSE06 relaxation, with a search for lower states, in our DFT code, 4 runs (72 atoms): 17 to 33 s each on one H200.", "DD-RSH-CAM single point, with a search for lower states, in our DFT code (72 atoms): 311 s on 8 vCPUs (AMD EPYC).", "DD-RSH-CAM relaxation, with a search for lower states, in our DFT code (72 atoms): 222 s on 8 vCPUs (AMD EPYC).", "DD-RSH-CAM band edges of the host in our DFT code (4 atoms): 9 s on 16 vCPUs (AMD EPYC).", "DD-RSH-CAM relaxation of the host's own cell in our DFT code (4 atoms): 46 s on 8 vCPUs (Intel Xeon).", "DD-RSH-CAM band edges of the host in our DFT code (4 atoms): 44 s on 8 vCPUs (Intel Xeon).", "DD-RSH-CAM relaxation, with a search for lower states, in our DFT code, 4 runs (72 atoms): 29 to 70 s each on one H200.", "HSE06 single point, with a search for lower states, in our DFT code (72 atoms): 28 s on one H200.", "DD-RSH-CAM single point, with a search for lower states, in our DFT code (72 atoms): 45 s on one H200.", "HSE06 single point of a reference in our DFT code, 2 runs (1 to 2 atoms): 28 to 38 s each on 8 vCPUs (AMD EPYC).", "r²SCAN single point, with a search for lower states, in our DFT code, 4 runs (72 atoms): 30 to 123 s each on 8 vCPUs (AMD EPYC).", "r²SCAN single point of a reference in our DFT code, 2 runs (1 to 2 atoms): 4 to 6 s each on 8 vCPUs (AMD EPYC).", "G₀W₀ of the host in our DFT code (4 atoms): 5 s on 32 vCPUs (AMD EPYC).", "G₀W₀ of a doped supercell in our DFT code (72 atoms): 33 s on 32 vCPUs (AMD EPYC)."]}